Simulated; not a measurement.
{"what": "The least recoil energy that knocks GaCl off a surface, as in sputtering and in the ion step of plasma atomic layer etching", "surface": "bare amorphous InGaZnO₄, then modified (added HCl: 9 in the cell, or 7.7 per nm²)", "kick": "It's given to the group GaCl, led by its Ga, with ligands that it shared with its neighbours, along the outward normal. All its atoms get the same velocity, whereas a real collision usually hits one. Of a recoil of the Ga alone, only 66% would be the motion of the group as a whole, so its threshold could be quite different.", "series": "Other records change the material, its ending, the modifier, its coverage, the kicked atoms or the angle.", "method": "Born–Oppenheimer molecular dynamics in plane-wave PAW DFT, with r²SCAN in VASP, a cutoff of 400 eV and no dipole correction. It has Γ alone, Gaussian smearing of 0.08 eV, whose free energy it follows, and the PAW files Cl, Ga_d, H, In_d, O and Zn.", "search": "The kicked atoms are given one common velocity, and the rest start still, at 0 K. Velocity Verlet moves them on VASP's forces, with no thermostat and a time step that keeps each move under about 0.1 Å. As bonds stretch, the electrons are solved again from spin-polarised starts, and a lower state is taken. A trial near the threshold then goes back to about where that state became the lower. The energy that it still gains is added to the outward motion of the kicked atoms and their ligands. A trial ends once the leading atom has turned back, or has come clear, with whatever it carries, by 2.5 Å more than the covalent radii's sum and at least 4 Å, or by 0.8 Å less once it's over the whole slab and pulled by under 0.2 eV/Å. One that does neither in 1.6 ps or 700 steps, or that nears the slab's next image, counts as not leaving. One that is clear counts as leaving if it has energy to spare. That is its kinetic energy along the normal, less the binding that remains and the numerical drift of the total energy, of which a hot molecule, or one with atoms that weren't kicked, is charged only its rise's share. The binding comes from the slab and the fragment calculated apart, each neutral and as it stands. Kicks are tried until one that takes it off and one that doesn't lie within 6%. That assumes that a stronger kick never does less, which can fail where the atom runs into others or can take them with it. Where that seemed likely, a weaker kick was tried too.", "limits": "This is one site and one direction, and counts only the first flight. What leaves is taken to be neutral, and the electrons stay in their lowest state that was found. Their total spin is free to change, which a real flight may be too quick for, and would then cost more. There are no vibrations, which would spread the threshold, and no spin–orbit coupling, which would lower it for a heavy open-shell atom. It isn't the ion energy at which sputtering begins, since an ion passes on only part of its energy, and that has to be turned outwards.", "check_against_measurements": "Three thresholds in r²SCAN were checked against electron-beam damage. A threshold's largest part is the energy to free an atom, which was checked by 24 elements' cohesive energies, without zero-point or spin–orbit terms. In r²SCAN those are a mean of 0.36 eV (6%) off, and the differences between elements 0.51 eV (25%), of which 94% have the right sign. The three thresholds meet the marks that were set beforehand, and those differences miss theirs, of 20%. Neither check has a surface of this sort, so it's unchecked.", "slab": "Ga₁₂In₁₂Zn₁₂Cl₉H₁₅O₅₁, over 116 Å². The slab was cut from a glass that the learned potential PET-MAD-S 1.6 quenched from the melt, and that r²SCAN+rVV10 relaxed to zero stress. Its lower part is held, and carries three split water molecules. That potential placed the water, and annealed the slab, and r²SCAN+rVV10 then chose among several forms. Of the surface before its modification: This is one patch of 1.2 nm² of one glass, whose sites differ from each other and from other patches'. The modified layer is the lowest, in r²SCAN+rVV10 in our DFT code, of those that learned potentials proposed after 10,610 trial structures. A plasma leaves a layer that is less ordered, and often thicker. Its lattice is r²SCAN+rVV10's, from our DFT code. Its free atoms were relaxed in r²SCAN in VASP, to a largest force of 0.03 eV/Å.", "threshold_in_r²SCAN": {"eV": 12.2, "between_eV": [11.89, 12.54], "found": "as the middle of those two kicks, to within 2.7%", "the_Ga_leaves_just_above_it_as": "GaCl₂(OH)"}, "the_kicked_atoms": {"about": "In r²SCAN, before the kick. Bonds are judged by distance, up to 1.25 times the covalent radii's sum, but none is counted between a compound's cations, and only one for an H on a non-metal. Bader's charges scatter by about 0.1 e between like atoms.", "kicked_mass_Da": 105.2, "depth_of_the_Ga_under_the_highest_atom_Å": 4.11, "bonds_to_the_rest_Å": {"Ga–O": [1.85, 1.88, 1.98], "Ga–Cl": [2.36], "Cl–Zn": [2.58]}, "bonds_within_the_group_Å": {"Ga–Cl": [2.26]}, "in_the_way": "Going straight, a kicked Ga would pass 1.55 Å from O 74. They're 1.88 Å apart at rest, and their covalent radii sum to 1.88. That atom is carried off too.", "Bader_charges_e": {"the_kicked_Ga": 1.82, "the_whole_group": 1.19, "mean_of_the_atoms_that_hold_it": {"Cl": -0.61, "O": -1.28, "Zn": 1.32}}, "the_slab's_gap_on_these_k_points_eV": 2.36}, "frozen_removal_energy": {"about": "The energy to take the kicked atoms far away with every atom frozen, theirs and the slab's, as single points on the r²SCAN structure. The slab and the free atoms are each neutral, and each the lowest that a few starting spins led to. The other methods start from r²SCAN's electronic states, and only rVV10 has long-range dispersion. Nothing relaxes, so it's more than a desorption energy.", "eV": {"r²SCAN": 8.74, "r²SCAN+rVV10": 9.14, "PBEsol": 8.61, "RPBE": 6.67, "HSE06": 8.76}, "the_methods": "agree that it costs energy", "spread_eV": 2.47, "spread_%_of_r²SCAN's": 28.3, "moments_in_r²SCAN_μB": {"free GaCl": 0, "the slab that is left": 2.0}}, "trials_in_r²SCAN": [{"kick_eV": 11.89, "outcome": "Ga₂Cl₃(OH)₃ hadn't come clear when the time ran out, though any bonds to the slab were stretched far or broken", "after_fs": 604, "steps_calculated": 701, "highest_rise_of_the_group's_centre_Å": 6.92, "drift_of_the_total_energy_%_of_the_kick": 18.4}, {"kick_eV": 12.54, "outcome": "GaCl₂(OH) leaves", "after_fs": 475, "steps_calculated": 545, "highest_rise_of_the_group's_centre_Å": 7.27, "binding_that_remains_eV": 0.07, "spare_eV": 0.41, "drift_of_the_total_energy_%_of_the_kick": 15.0}], "the_slowest_flight_that_left": {"about": "In r²SCAN, after the kick of 12.54 eV. The rise, the kinetic energy and the pull are along the normal, for the centre of mass of the kicked atoms with any ligands that hung on them, less any that have broken away. Their moment is that within the PAW spheres, which hold only part of it.", "columns": ["fs", "rise_Å", "kinetic_energy_eV", "the_cell's_potential_energy_eV", "pull_back_eV_per_Å", "moment_μB"], "rows": [[11.8, 0.55, 10.53, 1.65, 5.2, 0.0], [23.8, 1.05, 8.41, 2.97, 3.43, 0.0], [37.3, 1.55, 6.85, 4.25, 2.89, 0.0], [50.8, 2.0, 5.46, 4.28, 3.18, 0.0], [68.8, 2.53, 4.25, 4.99, 1.67, 0.0], [87.68, 3.02, 2.9, 4.94, 2.97, 0.0], [111.8, 3.52, 1.99, 5.22, 0.39, 0.0], [137.9, 4.01, 1.7, 6.04, 2.14, 0.0], [172.87, 4.5, 0.8, 6.79, -0.09, 0.0], [219.51, 5.0, 0.46, 7.97, -0.83, 0.0], [272.73, 5.5, 0.33, 8.05, -1.14, 0.0], [328.76, 6.0, 0.38, 8.07, -3.21, 0.0], [380.26, 6.5, 0.24, 9.06, -1.29, 0.0], [441.58, 7.0, 0.45, 8.25, -0.91, 0.0]], "hardest_pull_eV_per_Å": 5.2, "at_a_rise_of_Å": 0.55, "as_GaCl₂(OH)_comes_clear": {"angle_from_the_normal_deg": 39, "kinetic_energy_of_its_sideways_motion_eV": 0.48, "kinetic_energy_of_its_rotation_and_vibration_eV": 1.44, "kinetic_energy_of_the_slab_eV": 3.91, "largest_move_of_an_atom_of_the_slab_Å": 4.53}}, "tests_of_the_method": {"The frozen removal energy in r²SCAN on a shifted 2×2 mesh": {"eV": 8.75, "difference_eV": 0.01, "difference_%": 0.1}}, "structure": {"about": "In Å, with atoms counted from 0.", "cell": [[10.829, 0.0, 0.0], [0.318, 10.751, 0.0], [0.0, 0.0, 27.9]], "symbols": ["O", "O", "Zn", "Zn", "O", "In", "In", "O", "O", "O", "Zn", "O", "O", "In", "Ga", "Ga", "O", "O", "O", "O", "O", "Zn", "O", "In", "In", "O", "O", "O", "O", "In", "O", "In", "Zn", "O", "Ga", "Zn", "In", "O", "Zn", "O", "O", "H", "H", "O", "H", "H", "O", "H", "H", "In", "O", "O", "O", "O", "Ga", "O", "O", "Zn", "O", "O", "Ga", "O", "O", "O", "O", "Ga", "Ga", "In", "Zn", "O", "Zn", "In", "In", "Ga", "O", "O", "O", "O", "Ga", "O", "O", "Zn", "O", "Zn", "O", "O", "O", "O", "O", "Ga", "O", "Ga", "Ga", "H", "H", "H", "Cl", "H", "H", "Cl", "H", "H", "H", "Cl", "Cl", "Cl", "Cl", "Cl", "Cl", "H", "Cl"], "positions": [[8.868, 9.608, 3.05], [4.489, 2.702, 5.114], [3.717, 7.121, 3.902], [6.086, 3.032, 4.03], [6.423, 4.947, 3.963], [3.377, 4.463, 5.578], [2.622, 1.39, 5.402], [1.716, 3.176, 5.243], [3.888, 10.652, 4.162], [0.259, 7.92, 5.051], [0.766, 6.134, 4.088], [2.601, 5.678, 4.016], [10.501, 5.272, 5.447], [7.698, 0.346, 4.124], [4.83, 9.322, 5.173], [9.493, 8.29, 4.071], [5.386, 7.717, 4.442], [3.435, 8.628, 6.243], [8.09, 4.944, 6.619], [6.345, 10.305, 5.376], [8.415, 7.617, 5.45], [1.709, 9.127, 5.236], [9.246, 10.39, 5.787], [6.727, 6.307, 5.645], [10.23, 7.105, 6.838], [7.258, 2.042, 5.269], [2.184, 5.177, 7.183], [3.678, 0.929, 7.12], [9.913, 2.411, 6.734], [0.573, 3.853, 6.89], [4.987, 5.459, 6.582], [7.68, 9.351, 6.783], [4.381, 7.154, 7.381], [0.994, 0.127, 5.881], [10.218, 0.599, 6.681], [8.079, 2.971, 6.749], [5.629, 1.426, 6.6], [6.286, 7.765, 7.385], [2.419, 8.978, 7.968], [6.467, 2.804, 7.964], [10.09, 6.826, 2.95], [9.985, 6.903, 2.0], [9.552, 5.044, 5.396], [6.706, 1.677, 2.732], [6.159, 1.301, 2.038], [6.772, 5.285, 3.134], [2.513, 8.651, 3.381], [1.832, 8.44, 2.737], [3.297, 10.146, 3.561], [2.474, 5.412, 9.289], [0.556, 8.511, 7.913], [3.272, 7.34, 8.906], [10.387, 5.524, 8.181], [7.146, 5.715, 9.196], [10.19, 9.319, 9.053], [8.741, 8.26, 8.372], [6.698, 0.139, 8.025], [5.717, 4.582, 8.25], [2.801, 10.163, 9.364], [1.364, 2.263, 8.439], [2.762, 1.107, 8.743], [9.751, 0.315, 8.505], [4.328, 4.384, 9.595], [3.958, 1.588, 10.156], [8.913, 3.348, 9.341], [8.676, 4.955, 8.449], [7.108, 7.605, 9.204], [7.684, 1.44, 9.257], [3.81, 8.716, 10.259], [-0.282, 11.286, 13.812], [9.628, -0.072, 12.07], [0.364, 2.438, 13.757], [10.776, 2.492, 9.998], [4.916, 3.093, 10.766], [6.345, 7.114, 12.901], [7.968, 7.757, 11.108], [-3.05, 2.533, 13.45], [10.039, 6.402, 12.166], [8.247, 2.998, 11.68], [9.369, 12.127, 10.927], [1.057, 4.323, 10.361], [-6.298, 14.254, 14.45], [10.071, 3.479, 12.187], [-2.582, 14.345, 15.044], [4.382, 3.674, 12.47], [6.594, 2.389, 10.86], [5.767, 8.556, 10.097], [7.589, 4.808, 11.6], [10.071, 9.11, 10.904], [8.1, 6.381, 12.409], [1.188, 4.407, 13.56], [6.374, 8.667, 11.843], [11.266, 4.989, 11.959], [8.864, -2.184, 11.015], [4.066, 4.589, 12.365], [7.305, 5.074, 10.674], [12.123, 1.089, 11.685], [5.759, 6.887, 13.641], [-0.953, 11.247, 14.508], [-0.907, 2.923, 15.954], [-3.778, 1.897, 13.459], [3.95, 0.841, 10.779], [1.909, 4.879, 14.025], [4.281, 9.593, 12.409], [-4.579, 13.722, 15.94], [7.271, -0.557, 12.989], [-6.723, 16.401, 14.86], [-2.135, 16.561, 14.667], [-7.907, 12.648, 14.904], [10.378, 7.243, 11.809], [2.268, 6.717, 11.662]], "held_atoms": [0, 1, 2, 3, 4, 5, 6, 7, 8, 9, 10, 11, 12, 13, 14, 15, 16, 17, 18, 19, 20, 21, 22, 23, 24, 25, 26, 27, 28, 29, 30, 31, 32, 33, 34, 35, 36, 37, 38, 39, 40, 41, 42, 43, 44, 45, 46, 47, 48], "kicked_atoms": [91, 105], "direction_of_the_kick": [0, 0, 1], "moves_of_over_0.2_Å_by_the_end_of_the_trial_at_12.54_eV": {"O 50": [-0.03, 0.19, -0.14], "O 58": [0.34, 0.1, -0.08], "O 62": [-0.12, 0.16, -0.05], "O 63": [-0.41, 0.48, 0.22], "Zn 68": [0.55, 0.33, -0.32], "O 69": [-0.51, -0.17, -0.19], "Zn 70": [-0.16, -0.34, -0.11], "In 71": [-0.23, -0.36, 0.18], "In 72": [0.04, 0.31, 0.2], "Ga 73": [-0.22, 0.47, 0.25], "O 74": [1.53, 1.87, 6.02], "O 75": [1.23, 0.67, 3.44], "O 76": [-0.24, 0.32, 0.11], "O 77": [-0.08, -0.06, 0.58], "Ga 78": [-0.14, -0.24, 0.07], "O 79": [-0.69, -0.34, 0.22], "O 80": [-0.04, 0.24, 0.15], "Zn 81": [-0.44, 0.24, 0.17], "O 82": [-0.1, -0.19, 0.0], "Zn 83": [-0.34, 0.21, 0.32], "O 84": [-0.36, 0.47, 0.19], "O 85": [-0.21, 0.62, 0.22], "O 86": [0.31, -0.18, 0.27], "O 87": [0.16, 0.79, 2.96], "Ga 89": [1.32, 0.19, 2.2], "O 90": [-0.43, -0.26, 0.32], "Ga 91": [1.11, -1.35, 7.6], "Ga 92": [-0.05, 0.02, 0.22], "H 93": [-0.26, 0.15, 4.52], "H 94": [-0.61, 0.36, 0.19], "H 95": [-0.19, 0.87, 3.24], "Cl 96": [-0.23, -0.15, 0.03], "H 97": [1.34, 2.47, 4.81], "H 98": [-0.4, -0.37, -0.13], "Cl 99": [-0.39, -0.36, 0.06], "H 100": [-0.4, 0.59, 0.06], "H 101": [-0.8, 0.7, 0.31], "H 102": [-0.52, -0.28, 0.48], "Cl 103": [4.49, -3.87, 7.71], "Cl 104": [-0.32, 0.27, 0.21], "Cl 105": [-2.06, -3.51, 6.61], "Cl 106": [-1.01, 0.02, 0.41], "Cl 107": [1.72, 0.32, 1.97], "H 109": [-0.34, -0.06, 0.45], "Cl 110": [-0.19, -0.11, 0.59]}}, "run_times": ["r²SCAN relaxation in VASP (111 atoms): 770 s on 32 vCPUs (AMD EPYC).", "single point in VASP (r²SCAN), 5 runs (106 to 111 atoms): 132 to 1,022 s each on 32 vCPUs (AMD EPYC, Intel Xeon).", "single points of a free atom or molecule in VASP, in several spin states (r²SCAN), 2 runs (2 to 5 atoms): 65 to 242 s each on 16 vCPUs (AMD EPYC).", "a leg of a r²SCAN trajectory in VASP, 16 runs (111 atoms): 1,765 to 4,859 s each on 32 vCPUs (AMD EPYC, Intel Xeon).", "single points in VASP (r²SCAN, r²SCAN+rVV10, PBEsol, RPBE), 2 runs (109 to 111 atoms): 242 to 687 s each on 32 vCPUs (AMD EPYC).", "single points of a free atom or molecule in VASP, in several spin states (r²SCAN, r²SCAN+rVV10, PBEsol, RPBE) (2 atoms): 61 s on 16 vCPUs (AMD EPYC).", "r²SCAN single point in VASP, with Bader's charges by critic2 (111 atoms): 139 s on 32 vCPUs (Intel Xeon).", "single points in VASP (r²SCAN, HSE06), 2 runs (109 to 111 atoms): 768 to 2,870 s each on 32 vCPUs (AMD EPYC).", "single points of a free atom or molecule in VASP, in several spin states (r²SCAN, HSE06) (2 atoms): 87 s on 16 vCPUs (AMD EPYC)."]}